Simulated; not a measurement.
{"formula": "WCl6", "space_group": "R-3", "property": "a structure, formation energy and energy above competing phases from up to four learned potentials", "method": {"name": "a look by learned potentials, starting from the crystal as relaxed in r²SCAN+rVV10", "program": "UPET 0.3.1; MACE 0.3.16; ASE 3.30", "run_in": "the learned potential PET-MAD", "as_run": ["Learned potentials relaxed the crystal again, with its symmetry kept, so the structure and all values here come from their relaxations and not from DFT's. They give no moments and no gap. This is PET-MAD's structure."], "in_general": "Up to four learned potentials, and not DFT, relax the crystal, its elements and its likeliest competing phases: PET-MAD 1.6 and PET-OMATPES, which learned r²SCAN, and PET-OMat and MACE-MPA-0, which learned PBE. The first that suits it gives the values. None has dispersion or tells magnetic orders apart. For nine in ten dense, nonmagnetic crystals, volume was within 1% of r²SCAN's, and energy above competing phases within 25 meV per atom. ASE relaxes each structure, and our own scripts compare their energies. A gas is taken as a solid, with a fixed correction to r²SCAN's gas in the potentials that learned that functional.", "caveats": ["This crystal's bonds form no network in three dimensions. If its parts are held together only weakly, the volume can be far off, since the energy then changes little with the gaps between them and no potential has dispersion."]}, "notes": ["potential | learned from | space group | volume (Å³ per atom) | formation energy (eV per atom) | height above the lowest mixture (meV per atom) | height above the formula's lowest other listed structure (meV per atom)", "Fixed settings of the potentials' relaxations of a crystal and its competing phases, unless a run says otherwise: BFGS moves the atoms and the cell together, in steps of up to 0.15 Å, until the forces are under 0.003 eV/Å or ten energies in a row lie within 0.04 meV per atom. It stops after 300 steps, or fewer in a cell of over 20 atoms, and has then settled only if its energy moved by under 2 meV per atom in the last fifth of those steps."], "caution": "Some of these results are doubtful; see the notes after them.", "structure": {"cell": {"a": 6.054, "c": 16.627}, "sites": [["W", "3a", 0, 0, 0], ["Cl", "18f", 0.0042, 0.3112, 0.0796]], "relaxed_in": "r²SCAN+rVV10", "starting_structure": "a measured one from the Crystallography Open Database"}, "values": {"volume_in_a_learned_potential_at_its_own_relaxed_structure_in_Å³_per_atom": 27.05, "formation_energy_in_a_learned_potential_at_its_own_relaxed_structures_in_eV_per_atom": -1.051, "energy_above_competing_phases_in_a_learned_potential_at_its_own_relaxed_structures_in_meV_per_atom": -166}, "notes_on_the_results": {"notes": ["Learned potentials relaxed the crystal again, with its symmetry kept, so the structure and all values here come from their relaxations and not from DFT's. They give no moments and no gap. This is PET-MAD's structure.", "Relaxed WCl₆: space group R-3, 7 atoms in the primitive cell, 27.05 Å³ per atom, 3.48 g/cm³", "{\"group\": \"R-3\", \"cell\": {\"a\": 6.209, \"c\": 17.018}, \"sites\": [[\"W\", \"3a\", 0, 0, 0], [\"Cl\", \"18f\", 0.0029, 0.3031, 0.0779]]}", "Neighbours: W has 6 Cl at 2.29 Å [WCl₆ octahedron]. Cl has 1 W at 2.29 Å.", "The strongest bonds, judged by their lengths, form separate WCl₆ groups, and the shortest contact between those is Cl–Cl at 3.59 Å.", "PET-MAD | r²SCAN | R-3 | 27.05 | −1.051 | −166 | 2", "PET-OMATPES | r²SCAN | R-3 | 27.74 | −1.049 | −139 | 0", "PET-OMat | PBE | R-3 | 33.88 | −0.863 | −146 | 0", "MACE-MPA-0 | PBE | R-3 | 31.23 | −0.855 | −135 | −2", "Each potential's energies are on its own scale. It relaxed the elements too, and the listed phases that were likeliest to compete: 2 compounds of other formulas and 2 other structures of this formula. In PET-MAD the energy above these competing phases is −166 meV per atom, which is the height above the mixture. The crystal lies within 5 meV per atom of the lowest other listed structure in that potential, which counts as a tie.", "In PET-MAD and PET-OMat, the lowest mixture is 86% WCl₅ (from the Materials Project, space group C2/m) and 14% elemental Cl (based on a solid in space group Cmce), by atoms. In PET-OMATPES and MACE-MPA-0, it is 86% WCl₅ (structure by analogy, space group P-1) and 14% elemental Cl (based on a solid in space group Cmce), by atoms. In PET-MAD and MACE-MPA-0, the formula's lowest other listed structure is WCl₆ (from the Materials Project, space group P-3m1). In PET-OMATPES and PET-OMat, it is WCl₆ (structure by analogy, space group P-31m).", "In PET-OMat and MACE-MPA-0, which learned PBE, the volume is at least 12% larger than in PET-MAD and PET-OMATPES, which learned r²SCAN, where about 2% is usual. This crystal's bonds form no network in three dimensions. If its parts are held together only weakly, the volume can be far off, since the energy then changes little with the gaps between them and no potential has dispersion.", "Relaxing the crystal took 11 steps in PET-MAD, 13 steps in PET-OMATPES (from PET-MAD's result), 29 steps in PET-OMat and 10 steps in MACE-MPA-0."]}, "run_times": {"this_calculation": ["The learned potentials MACE-MPA-0, PET-MAD, PET-OMat and PET-OMATPES, relaxation in each, 9 runs: from 15 s (7 atoms) to 64 s (36 atoms) on 4 vCPUs (AMD EPYC), summing to 5.2 min."]}}